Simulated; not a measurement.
{"formula": "Y3Mg3Ir2Pt", "space_group": "P-62m", "property": "Bader charges", "method": {"name": "r²SCAN, with Bader's analysis of the density", "program": "our DFT code", "known_error": "In our tests on over 100 crystals, our DFT code's and VASP's mean charges of an element differed by 0.01 e in the median, and by about 0.3 e at most, in perchlorates, where our DFT code's match a calculation with all the electrons."}, "notes": ["A Bader charge is not an oxidation state: in a salt it's usually smaller, and in an alloy it also counts how the atoms share the space.", "Our own script averages the atoms' charges, and gives any maximum of the density on a bond between two like atoms of a non-metal or metalloid to those atoms.", "Electrons between the atoms, as in an electride, count as an atom's unless the density has a maximum there.", "The values leave out spin–orbit coupling."], "values": {"mean_charges_e": {"Y": 1.64, "Mg": 1.46, "Ir": -2.97, "Pt": -3.38}, "mean_basin_volumes_Å3": {"Y": 15.9, "Mg": 6.8, "Ir": 38.1, "Pt": 41.6}}, "structure": {"cell": {"a": 7.299, "c": 4.031}, "sites": [["Y", "3f", 0.4132, 0, 0], ["Mg", "3g", 0.7533, 0, 0.5], ["Ir", "2d", "1/3", "2/3", 0.5], ["Pt", "1a", 0, 0, 0]], "relaxed_in": "r²SCAN", "starting_structure": "a calculated one from the Open Quantum Materials Database"}, "ground_state": {"method": "r²SCAN", "program": "our DFT code", "energy_above_hull_meV_per_atom": 0, "magnetic_order": "none"}, "run_times": {"this_property": ["Our DFT code, r²SCAN single point with Bader charges (9 atoms, 588 k-points): 27 s on 4 vCPUs (AMD EPYC)."]}}